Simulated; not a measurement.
{"formula": "La8Co2Pt3", "space_group": "C2/m", "property": "plasma frequency and Fermi velocity", "method": {"name": "r²SCAN", "program": "The DFT code and BoltzTraP2 26.3.1", "known_error": "In our tests on 28 metals, its plasma frequencies missed the measured ones by 13% in the median and were mostly too high, most of all in the magnets Fe and FeSn, at 1.7 and 2.6 times the measured."}, "notes": ["BoltzTraP2 interpolated the bands from 2795 irreducible k-points. The sums over the Fermi surface are at 300 K, without spin–orbit coupling. The plasma frequency is Drude's, unscreened. All electrons are taken to have one mean free path λ, which isn't calculated. Correlations that make electrons heavier are left out.", "The remaining notes are on the crystal's structure and ground state.", "r²SCAN puts the magnetic metals Cr, Fe and Co too low in energy beside many of their compounds, so one that has been made can seem unstable, most of all where that element is among its competing phases."], "structure": {"cell": {"a": 14.551, "b": 8.391, "c": 7.047, "beta": 109.43}, "sites": [["La", "4i", 0.1249, 0, 0.7386], ["La", "4i", 0.3648, 0, 0.2806], ["La", "8j", 0.133, 0.2418, 0.2665], ["Co", "4i", 0.2534, 0, 0.5027], ["Pt", "2a", 0, 0, 0], ["Pt", "4h", 0, 0.2526, 0.5]], "relaxed_in": "r²SCAN", "starting_structure": "a calculated one from the Alexandria database"}, "values": {"plasma_frequency_eV": 2.32, "rms_fermi_velocity_1e5_m_per_s": 2.88, "resistivity_times_mean_free_path_1e-16_ohm_m2": 28.3, "lowest_plasma_frequency_eV": 2.14, "highest_plasma_frequency_eV": 2.42, "resistivity_times_mean_free_path_along_best_axis_1e-16_ohm_m2": 25.6, "resistivity_times_mean_free_path_along_worst_axis_1e-16_ohm_m2": 31.5}, "ground_state": {"method": "r²SCAN", "program": "dft", "energy_above_hull_meV_per_atom": 113, "magnetic_order": "none"}, "notes_on_the_results": {"notes": ["The plasma frequency is 2.42 eV at 10° from a, 2.39 along b and 2.14 at 10° from the normal to the ab plane, with a root mean square of 2.32. On their own k-mesh, these sums have 0.78 states per eV and atom at the Fermi level.", "The resistivity times λ is 25.6 × 10⁻¹⁶ Ω m² at 3° from the normal to the bc plane, 28.4 along b and 31.5 at 3° from c, with a harmonic mean of 28.3."]}, "run_times": {"this_property": ["r²SCAN single point with band energies, 12 runs (13 atoms, 135 k-points): from 20 s (bands at 55 k-points) to 2.8 min (bands at 932 k-points) on 16 vCPUs, summing to 15 min.", "BoltzTraP2, band interpolation and Boltzmann transport, 5 runs (13 atoms, 8 bands): from 4 s (55 irreducible k-points) to 62 s (2,795 irreducible k-points) on 4 vCPUs (AMD EPYC), summing to 86 s.", "Together these used 4.0 vCPU-hours."]}}